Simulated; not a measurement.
{"formula": "AgZn2GaO4", "space_group": "I-42m", "property": "point defect", "of": {"defect": "Si on Ga's site"}, "method": {"name": "r²SCAN supercell at one k-point, searched from several starting structures in PBEsol, corrected for its size, and set against HSE06's band edges", "program": "VASP 6.6.1, with our DFT code for the band edges and the permittivity, and pydefect 0.10.1 for the correction"}, "notes": ["Charges from +1 to −1 were calculated, in a supercell of 64 atoms whose images lie 9.7 Å apart. There, at one mean-value k-point, away from Γ, VASP relaxed ten defect structures with PBEsol, and then, with r²SCAN, the best at each charge that the defect held. A relaxation stops, often at its first step in the second functional, once it is predicted to gain under 4 meV more in the first or 8 meV in the second, and that gain is counted. One that runs out of steps may have up to 50 meV left. The size correction (after Kumagai and Oba) uses a static permittivity of 9.4 to 10.9 by axis.", "Only the nearest neighbours are listed, so longer bonds may be left out.", "The remaining notes are on the crystal's structure and ground state.", "r²SCAN puts Cu's and Ag's filled d levels too high, so such a compound's gap is typically 0.8 to 1.5 eV too narrow, and can close."], "caution": "Some of these results are doubtful; see the notes after them.", "values": {"host_band_gap_eV": 1.65, "stable_charges": [1, 0], "further_charges_may_be_stable": true, "transition_levels": [{"charges": "+1/0", "above_valence_band_eV": 1.62, "below_conduction_band_eV": 0.03, "kind": "shallow donor"}], "formation_energy_with_fermi_level_at_valence_band_top_eV": {"+1": -1.09, "0": 0.52}, "formation_energy_with_fermi_level_in_mid_gap_eV": -0.27, "growth_for_these_energies": {"chemical_potentials_from_elements_at_0_K_eV": {"Si": -8.16, "Ga": -4.55}, "in_equilibrium_with": ["the phases into which the crystal would decompose, in its place", "elemental Ag", "solid ZnO from the Materials Project", "solid AgGaO₂ from the Materials Project", "solid ZnGa₂O₄ from the Materials Project", "solid Zn₂SiO₄ from the Materials Project"]}}, "structure": {"cell": {"a": 4.84, "c": 8.588}, "sites": [["Ag", "2a", 0, 0, 0], ["Zn", "4d", 0, 0.5, 0.25], ["Ga", "2b", 0, 0, 0.5], ["O", "8i", 0.2091, 0.2091, 0.3637]], "relaxed_in": "r²SCAN", "starting_structure": "a calculated one from the Alexandria database"}, "ground_state": {"method": "r²SCAN", "program": "our DFT code", "energy_above_hull_meV_per_atom": 79, "magnetic_order": "none"}, "notes_on_the_results": {"notes": ["Aligned by the mean electrostatic potential, HSE06's valence-band top lies 0.85 eV below r²SCAN's, and its conduction-band bottom 0.36 eV above r²SCAN's, whose gap is 0.44 eV with the supercell's settings. Unless it is said below, a deep level stays put while those edges move, so its depth changes by that edge's shift.", "The level (+1/0) is shallow: no deeper state of its electron was found by a search that began in PBEsol, and a hydrogen-like model with a calculated band mass of 0.19 free-electron masses binds it by roughly 0.027 eV.", "At a charge of +1, it has 4 O at 1.65 Å, where Ga had 4 O at 1.85 Å.", "By these energies the crystal can't form from O₂ at 1000 K and 1 bar (−1.10 eV for O), so, of the growths that its competing phases allow, the one that needs the least of that gas is taken, whether or not it is the best. These energies put the crystal 79 meV per atom above its competing phases of other formulas, so it is taken as level with them, which narrows the chemical potentials' range or fixes them.", "At a charge of −1 the extra electrons spread widely from each of the search's usual starting structures that settled in PBEsol, whose conduction band lies too low. So four distorted starting structures were relaxed again at a k-point where that band lies 1.03 eV higher. None gave a settled structure with those electrons localised in the gap. A DX centre isn't ruled out.", "With the Fermi level less than 1.09 eV above the valence-band top its energy is below zero, so it would form until it had pushed the Fermi level back. No growth is in equilibrium with so unstable a crystal. Its own atoms' chemical potentials are on average 0.08 eV higher than those that are used, and one element's may be many times that, which would shift the formation energies, but not the levels."], "on_the_method": {"known_error": "Twenty donors' levels were 0.15 eV from measured ones on average, but the seven deeper than 0.1 eV were 0.4 off and the worst 1.4; formation energies were 0.5 eV off for Schottky and Frenkel pairs, nearly all in halides, and a like calculation of neutral oxygen vacancies was 0.8 eV off."}}, "run_times": {"this_property": ["Our DFT code, r²SCAN single point (8 atoms, 5×5×5 k-mesh): 4 s on 4 vCPUs (AMD EPYC 9R45).", "Our DFT code, HSE06 single point (8 atoms, 6×6×6 k-mesh): 22 s on 16 vCPUs (AMD EPYC).", "Our DFT code, r²SCAN single point with band energies (8 atoms, 6×6×6 k-mesh, bands at 4 k-points): 7 s on 4 vCPUs (AMD EPYC).", "Our DFT code, r²SCAN DFPT Γ-point phonons, permittivity and Born charges with their ground state (8 atoms, 432 k-points, 12×12×12 k-mesh for the density and further k-points of its own for the field's response): 2.1 min on 16 vCPUs (AMD EPYC).", "pydefect, finite-size charge corrections, 9 runs: 2 to 3 s each on 4 vCPUs, summing to 20 s.", "Its runs, timed or not, include those on the perfect crystal, and any on an element, but not those behind its hull of competing phases."]}}